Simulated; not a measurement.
{"formula": "BeSiN2", "space_group": "Pna2_1", "property": "doping limits", "method": {"name": "r²SCAN supercells of the charged native defects, at one k-point, corrected for their size, and set against HSE06's band edges", "program": "VASP 6.6.1, with our DFT code for the band edges and the permittivity, and pydefect 0.10.1 for the correction", "known_error": "Where two crystals' limits differed by 0.75 eV or more, the one with the lower value had reached the higher measured carrier density in 26 of 26 p-type pairs, mostly against three oxides, and 36 of 47 n-type ones, and in wide gaps the limits can be too hopeful by 0.7 eV or more."}, "notes": ["The limits are from vacancies of Be, Si and N; interstitial Be, Si and N; the antisites N on Be, N on Si, Be on N, Si on N, Si on Be and Be on Si. Net charges are in brackets, with any spin. With its electrons paired, each is taken at its usual charges, or, if it has none, at growing charges of both signs, up to one that is too great for it, and beyond 4 only as far as its ions' full charges lead. Unpaired electrons are tried where one of those states has a level for them. A listed state needn't be the defect's stable one anywhere in the gap, and at a high charge may include carriers that the host traps beside it. The supercell has 128 atoms, and its images lie 11.0 Å apart. There, at one mean-value k-point, away from Γ, VASP relaxed 133 defect structures with PBEsol, and then, with r²SCAN, each defect's best at each charge that it held. A relaxation stops, often at its first step in the second functional, once it is predicted to gain under 4 meV more in the first or 8 meV in the second, and that gain is counted. One that runs out of steps may have up to 50 meV left. The size correction (after Kumagai and Oba) uses a static permittivity of 8.0 to 9.1 by axis.", "A limit is the Fermi level at which the first of these native defects costs nothing, and says nothing of whether a dopant dissolves or is shallow.", "The remaining notes are on the crystal's structure and ground state.", "The gap in r²SCAN is typically 20 to 30% too narrow, by our tests."], "values": {"host_band_gap_eV": 6.5, "p_type_limit_above_valence_band_eV": 1.59, "n_type_limit_below_conduction_band_eV": 1.73, "growth_for_these_limits": "the best for each doping"}, "structure": {"cell": {"a": 4.971, "b": 5.741, "c": 4.673}, "sites": [["Be", "4a", 0.083, 0.1253, 0], ["Si", "4a", 0.0851, 0.6251, -0.0003], ["N", "4a", 0.0847, 0.1281, 0.3795], ["N", "4a", 0.0791, 0.6221, 0.374]], "relaxed_in": "r²SCAN", "starting_structure": "a measured one from the Crystallography Open Database"}, "ground_state": {"method": "r²SCAN", "program": "our DFT code", "energy_above_hull_meV_per_atom": 0, "magnetic_order": "none"}, "notes_on_the_results": {"notes": ["Aligned by the mean electrostatic potential, HSE06's valence-band top lies 0.68 eV below r²SCAN's, and its conduction-band bottom 0.02 eV above r²SCAN's, whose gap is 5.80 eV with the supercell's settings. The chemical potentials are bounded by the crystal's competing phases, calculated in our DFT code with r²SCAN at 0 K, and by N₂ at 1000 K and 1 bar, with free energies from CODATA and the NIST-JANAF tables. Any lower form of its own formula is ignored.", "p-type limit: 1.59 eV, counted from the valence-band top into the gap. With the Fermi level there, Si on Be (2+) costs nothing. This is in the growth that favours p-type doping most, with chemical potentials, counted from the elements at 0 K, of −1.34 eV for Be, −2.19 eV for Si and −1.03 eV for N, in equilibrium with N₂ gas at 1000 K and 1 bar and solid Be₃N₂ from the Materials Project.", "In that growth, with the Fermi level at the valence-band top, the formation energies, in the order in which the donors would pin it, are −3.17 eV for Si on Be (2+), −1.35 eV for interstitial Be (2+), −1.29 eV for the N vacancy (3+), −0.21 eV for the N vacancy (2+, spin 1/2), −0.36 eV for Be on N (5+), −0.06 eV for interstitial Si (4+), 0.13 eV for Be on N (4+, spin 1/2), 0.44 eV for Be on N (3+), 0.84 eV for Si on N (5+), 3.37 eV for Si on N (6+, spin 1/2), 2.30 eV for Si on N (4+, spin 1/2), 4.12 eV for Si on N (7+), 0.64 eV for the N vacancy (+), 2.68 eV for interstitial Si (3+, spin 1/2), 3.63 eV for interstitial N (3+), 3.95 eV for Si on N (3+), 4.47 eV for N on Be (3+), 3.16 eV for Be on N (2+, spin 1/2), 1.67 eV for Si on Be (+, spin 1/2), 4.04 eV for interstitial N (2+, spin 1/2), 4.96 eV for N on Be (2+, spin 1/2), 5.59 eV for Si on N (2+, spin 1/2), 3.30 eV for interstitial Be (+, spin 1/2), 5.26 eV for interstitial N (+), 5.43 eV for N on Si (+), 6.00 eV for Be on N (+), 6.92 eV for N on Be (+) and 8.39 eV for Si on N (+). Where a defect costs more at a greater charge, by these energies it never takes that charge with the Fermi level in the gap. Si on Be (2+) has 4 N at 1.74 Å, where Be had 4 N at 1.77 Å.", "n-type limit: 1.73 eV, counted from the conduction-band bottom into the gap. With the Fermi level there, Be on Si (2−) costs nothing. This is in the growth that favours n-type doping most, with chemical potentials, counted from the elements at 0 K, of −1.11 eV for Be, 0.00 eV for Si and −2.24 eV for N, in equilibrium with elemental Si and solid Si₃N₄ from the Materials Project.", "In that growth, with the Fermi level at the conduction-band bottom, the formation energies, in the order in which the acceptors would pin it, are −3.45 eV for Be on Si (2−), −2.66 eV for the Be vacancy (2−), −2.04 eV for the Si vacancy (4−), 0.08 eV for the Si vacancy (3−, spin 1/2), 1.75 eV for the N vacancy (3−), 3.22 eV for N on Be (5−), 4.26 eV for N on Si (5−), 1.84 eV for the N vacancy (2−, spin 1/2), 3.84 eV for N on Be (4−, spin 1/2), 1.03 eV for Be on Si (−, spin 1/2), 3.14 eV for interstitial N (3−), 4.30 eV for N on Si (4−, spin 1/2), 3.34 eV for N on Be (3−), 4.04 eV for Be on N (3−), 1.55 eV for the Be vacancy (−, spin 1/2), 5.31 eV for N on Si (3−), 5.91 eV for Si on N (3−), 4.62 eV for N on Be (2−, spin 1/2), 4.77 eV for interstitial N (2−, spin 1/2), 4.84 eV for Be on N (2−, spin 1/2), 2.76 eV for the N vacancy (−), 6.91 eV for N on Si (2−, spin 1/2), 4.98 eV for Si on N (−), 5.05 eV for interstitial N (−), 6.53 eV for Be on N (−), 7.89 eV for N on Be (−) and 9.01 eV for N on Si (−). Where a defect costs more at a greater charge, by these energies it never takes that charge with the Fermi level in the gap. Be on Si (2−) has 4 N at 1.75 to 1.78 Å, where Si had 4 N at 1.74 Å.", "HSE06 often falls short in a gap this wide. DD-RSH-CAM, a hybrid whose exact exchange follows the crystal's screening in r²SCAN, puts the band edges 7.5 eV apart, by our DFT code and without spin–orbit coupling. With its edges in place of HSE06's, the same defects would give a p-type limit of 2.15 eV and an n-type limit of 2.17 eV. In our tests on four oxides and nitrides, published n-type limits lay within about 0.2 eV of DD-RSH-CAM's, and three p-type ones between the two hybrids'.", "N on Si (3+) and N on Si (2+) are left out, since each doesn't hold that charge here, and takes electrons from the valence band or from distant atoms. N on Si (7−), N on Si (6−) and Si on N (2−) are left out, since each doesn't hold that charge here, and gives electrons to the conduction band or to distant atoms. Whether a defect holds a charge was tested only in PBEsol or r²SCAN, so a state that is left out might be held with the Fermi level between r²SCAN's band edge and HSE06's."]}, "run_times": {"this_property": ["Our DFT code, r²SCAN single point (16 atoms, 72 k-points): 4 s on 4 vCPUs (AMD EPYC).", "Our DFT code, HSE06 single point with band energies (16 atoms, 54 k-points, bands at 3 k-points): 18 s on 16 vCPUs (AMD EPYC).", "Our DFT code, r²SCAN single point with band energies (16 atoms, 180 k-points, bands at 4 k-points): 16 s on 4 vCPUs (AMD EPYC).", "Our DFT code, r²SCAN DFPT Γ-point phonons, permittivity and Born charges with their ground state (16 atoms, 72 k-points, further k-points of its own for the field's response): 11 s on 16 vCPUs (AMD EPYC).", "pydefect, finite-size charge corrections, 188 runs: 2 to 4 s each on 4 vCPUs, summing to 6.8 min.", "Our DFT code, r²SCAN DFPT permittivity and Born charges with their ground state (16 atoms, 72 k-points, further k-points of its own for the field's response): 8 s on 16 vCPUs (AMD EPYC).", "Our DFT code, RPA@r²SCAN dielectric matrix at one q-point with its ground state (16 atoms, 4 k-points, 1,197 empty bands, 150 eV screening cutoff): 17 s on 16 vCPUs (AMD EPYC).", "Our DFT code, DD-RSH-CAM single point (16 atoms, 54 k-points): 20 s on 16 vCPUs (AMD EPYC).", "Our DFT code, DD-RSH-CAM's screened stand-in single point with band energies (16 atoms, 54 k-points, bands at 3 k-points): 33 s on 16 vCPUs (AMD EPYC).", "Its runs, timed or not, include those on the perfect crystal, and any on an element, but not those behind its hull of competing phases."]}}